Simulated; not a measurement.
{"formula": "CsThReN4", "space_group": "P2_1/m", "property": "effective masses", "method": {"name": "r²SCAN without spin–orbit coupling or phonons, as the bare bands' conductivity masses, averaged over each edge's carriers at 300 K", "program": "The DFT code and BoltzTraP2 26.3.1"}, "notes": ["A carrier's mass is the harmonic mean over directions.", "The distance to the next band is the least at one k-point, among the states within 0.1 eV of the edge.", "In reality an actinide's 5f bands are much changed by spin–orbit coupling and by correlation, which are left out, so the figures for any edge that is made of them are only a rough guide.", "Coordinates of k are in the reciprocal axes of the conventional cell.", "The remaining notes are on the crystal's structure and ground state.", "The gap in r²SCAN is typically 20 to 30% too narrow, by our tests."], "caution": "Some of these results are doubtful; see the notes after them.", "structure": {"cell": {"a": 6.244, "b": 6.026, "c": 8.329, "beta": 105.99}, "sites": [["Cs", "2e", 0.2208, 0.25, 0.4299], ["Th", "2e", 0.2817, 0.25, 0.9447], ["Re", "2e", 0.7529, 0.25, 0.8555], ["N", "2e", 0.934, 0.25, 0.7205], ["N", "2e", 0.9497, 0.25, 0.0555], ["N", "4f", 0.4382, 0.5157, 0.158]], "relaxed_in": "r²SCAN", "starting_structure": "a calculated one from the Alexandria database"}, "values": {"electron_mass_mₑ": 1.4, "electron_masses_by_direction_mₑ": {"at 14° from [10−1]": 1.0, "along b": 1.1, "at 3° from [101]": 3.6}, "electron_density_of_states_mass_mₑ": 1.5, "effective_density_of_conduction_states_at_300_K_per_cm3": 4.5e+19, "conduction_bottom_at": "zone-boundary point k = (0.5, 0, 0)", "distance_to_the_next_conduction_band_eV": 0.3, "hole_mass_mₑ": 4.9, "hole_masses_by_direction_mₑ": {"at 3° from a": 3.2, "along b": 4.8, "at 3° from the normal to the ab plane": 12}, "hole_density_of_states_mass_mₑ": 7.3, "effective_density_of_valence_states_at_300_K_per_cm3": 4.9e+20, "valence_top_at": "near k = (0.22, 0, 0.25)", "distance_to_the_next_valence_band_eV": 0.05}, "ground_state": {"method": "r²SCAN", "program": "dft", "energy_above_hull_meV_per_atom": 0, "magnetic_order": "none"}, "notes_on_the_results": {"on_the_method": {"known_error": "We have no test on bands as narrow as its holes', whose masses depend strongly on the functional, and whose real carriers often hop as small polarons."}}, "run_times": {"this_property": ["r²SCAN single point with band energies, 5 runs (14 atoms, 36 k-points): from 9 s (bands at 56 k-points) to 33 s (bands at 320 k-points) on 16 vCPUs, summing to 80 s.", "r²SCAN single point with band energies (14 atoms, 36 k-points, bands at 1 k-point): 15 s on 4 vCPUs (Intel Xeon).", "BoltzTraP2, band interpolation and Boltzmann transport (14 atoms, 7 bands, 561 irreducible k-points): 5 s on 4 vCPUs (Intel Xeon).", "Together these used 23 vCPU-minutes."]}}